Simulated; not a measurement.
{"property": "adsorption energy", "adsorbate": "H2", "adsorbate_name": "hydrogen", "adsorbate_formula": "H2", "surface": "bare C54-TiSi₂(001)", "series": ["Adsorption of light diatomic gases on bare C54-TiSi₂(001), changing the molecule", "Adsorption of H2 on bare silicides and aluminides, changing the compound"], "definition": "The energy of the slab with one adsorbate, less those of the relaxed clean slab and the free adsorbate, so that a negative one means binding. It has no zero-point, thermal or spin–orbit term.", "method": "Plane-wave PAW DFT, with a dipole correction and Gaussian smearing of 0.2 eV, extrapolated to none. r²SCAN+rVV10 relaxed the slabs at a cutoff of 570 eV with a shifted 2×2 mesh, and their energies are single points with a Γ-centred 3×3 mesh. rev-vdW-DF2, vdW-DF2, optB88-vdW and RPBE each relaxed the lowest structure and its references again, with no search of its own (so a looser form may be lower in it) and with the slab scaled to its own lattice, at 510 eV (570 for vdW-DF2 and optB88-vdW). The free adsorbate is in a box, at Γ with 0.01 eV of smearing. The DFT code's cutoffs are the middle of a smooth edge, and its single points have its search for lower electronic states. The slab's runs have no spin.", "slab": "The slab was cut from the bulk crystal, with 4 atomic layers. The lowest 2 are held at the bulk's places. Its cell has 32 Ti and 64 Si, and one adsorbate on one side, which is 0.64 per nm².", "search": "The learned potential PET-MAD with D3 and another learned potential proposed poses from 208 starts and 24 further moves. DFT took a few steps in 6 trials, and went on to relax 2. The search was for the whole molecule, and didn't look for its reactions, whose products may lie much lower. Starts were put in contact, so a barrier may lie between the gas and a structure here.", "known_errors": "This sort of face wasn't checked against measurements. On others r²SCAN+rVV10 mostly bound small adsorbates too strongly, with mean errors of 23% for atoms, radicals and CO on bare metals, 31% for other molecules there and 41% on bare conducting compounds. Against the RPA on its own structures, on Cu, Ru, Mo and TiN, r²SCAN+rVV10 bound molecules more strongly by 0.42 eV on average (44%, in 38 cases), and atoms and radicals by 0.45 eV (12%, in 17). rev-vdW-DF2 did so by 21% and 13%. In 70 random cases, two searches that were at least as thorough as this one differed by over 0.05 eV in five (by up to 1.2 eV, or about 50%), and in a sixth only one of them found a minimum with the molecule whole. So a lower structure is missed in a few per cent or more. In 25 cases, 1.3 to 2 times the area moved the energy by 0.02 eV on average (1%), and 0.19 at most. On ten metallic faces two more held layers moved CO's and O's energies by 0.06 eV on average (2%), and by 0.13 at most.", "notes": ["This four-layer slab takes a slight (2×1) distortion, which is calculated and not a measured one.", "The energies here count from a higher, metastable form."], "adsorption_energy_eV": {"r²SCAN+rVV10": -0.43, "rev-vdW-DF2": -0.39, "vdW-DF2": null, "optB88-vdW": -0.37, "RPBE": -0.17}, "why_null": {"vdW-DF2": "The slab doesn't keep its form in that functional, where atoms of the clean one moved by up to 1.1 Å."}, "agreement": "The 4 functionals agree on the sign. They span 0.26 eV, or 60% of r²SCAN+rVV10's value.", "in_r²SCAN+rVV10": {"geometry": {"about": "A bond here is a distance within 0.4 Å of the sum of two covalent radii, or 0.3 Å with H.", "binding": "2 of its H are each bonded to 1 Ti of the surface.", "bonds_to_the_surface": {"adsorbate H to surface Ti": {"ang": [2.03, 2.04], "bond_index_ICOBI": [0.12, 0.14]}}, "height_of_its_lowest_H_over_the_outermost_Si_and_Ti_ang": 1.98, "its_most_changed_bonds_free_and_adsorbed_ang": {"H–H": [[0.741, 0.786]]}, "largest_move_in_the_slab_but_for_H_ang": {"Ti": 0.04}, "shortest_distance_to_its_periodic_images_ang": 11.81}, "parts_of_the_energy_eV": {"straining_the_slab": 0.01, "straining_the_adsorbate": 0.03, "joining_the_two_in_those_shapes": -0.47}, "rVV10's_term_within_the_whole_eV": -0.06, "bader_charges_e": {"net_on_the_adsorbate's_atoms": -0.09, "at_its_closest_bonds_before_and_after": {"adsorbate H": [0.0, -0.02], "surface Ti": [1.23, 1.25]}}, "dipole_of_the_free_adsorbate_debye": 0.0, "work_function_clean_and_covered_eV": [3.84, 3.77], "d_band_centre_of_the_clean_site_from_the_fermi_level_eV": {"Ti": 0.96}, "vibrations": {"about": "Harmonic and unscaled. The slab is fixed. Modes against the surface are rough, and those under 100 cm⁻¹ aren't listed.", "free_per_cm": [4434], "adsorbed_per_cm": [3614, 1211, 670, 382, 257, 248], "change_of_zero_point_energy_on_adsorption_eV": 0.12}, "structure": {"about": "In Å, from the slab's nearest atom, with z along the outward normal.", "cell_ang": [[12.547, 0.0, 0.0], [-1.763, 12.492, 0.0], [0.0, 0.0, 23.0]], "adsorbate": ["H -0.43 -0.25 1.97", "H 0.31 0.02 2.02"], "nearest_atoms_of_the_slab": ["Ti 0.00 0.00 0.00", "Si -1.90 -1.94 0.02", "Si -2.78 0.46 0.02", "Si 2.66 -0.71 -0.03", "Si 0.84 -2.70 0.04", "Si 1.63 2.35 -0.04", "Si -0.89 2.44 -0.05", "Si 0.41 -1.31 -2.13", "Si -0.54 1.31 -2.16", "Ti 2.16 0.82 -2.08"]}}, "as_the_other_functionals_relaxed_it": {"rev-vdW-DF2": {"lattice_longer_by_percent": 0.6, "bond_from_its_H_to_Ti_ang": 2.04}, "optB88-vdW": {"lattice_longer_by_percent": 1.0, "bond_from_its_H_to_Ti_ang": 2.06}, "RPBE": {"lattice_longer_by_percent": 1.3, "bond_from_its_H_to_Ti_ang": 2.09}}, "orbital_levels_from_the_vacuum_eV": {"about": "An empty level within 1.2 eV of the vacuum is left out.", "r²SCAN+rVV10": {"free_adsorbate": {"highest_filled": -10.78}}}, "runs_below": "They are those on the slab with its adsorbate, and any that ran out of memory. The references' had like inputs, and are left out with their warnings. The first steps were stopped after six on purpose, which the DFT code can call a failure.", "run_times": ["relaxations with a learned potential, and not DFT (98 atoms): 19 s on one shared H100.", "search for poses with the learned potential PET-MAD-S 1.6.0 and D3 (98 atoms): 897 s on 16 vCPUs (AMD EPYC).", "r²SCAN+rVV10 first steps from several poses in the DFT code, 2 runs (98 atoms): 587 to 869 s each on 8 vCPUs (AMD EPYC).", "r²SCAN+rVV10 relaxation (98 atoms): 321 s on 8 vCPUs (AMD EPYC).", "r²SCAN+rVV10 forces at displaced structures, for vibrations, in the DFT code (98 atoms): 854 s on 8 vCPUs (AMD EPYC).", "run in the DFT code that needed more memory, 2 runs: 457 to 533 s each on 8 vCPUs (AMD EPYC).", "r²SCAN+rVV10 single point (98 atoms): 389 s on 16 vCPUs (AMD EPYC).", "rev-vdW-DF2 relaxation (98 atoms): 156 s on 8 vCPUs (AMD EPYC).", "rev-vdW-DF2 single point (98 atoms): 112 s on 8 vCPUs (AMD EPYC).", "vdW-DF2 relaxation (98 atoms): 808 s on 8 vCPUs (AMD EPYC).", "vdW-DF2 single point (98 atoms): 185 s on 8 vCPUs (AMD EPYC).", "optB88-vdW relaxation (98 atoms): 257 s on 8 vCPUs (AMD EPYC).", "optB88-vdW single point (98 atoms): 126 s on 8 vCPUs (AMD EPYC).", "RPBE relaxation (98 atoms): 84 s on 8 vCPUs (AMD EPYC).", "RPBE single point (98 atoms): 119 s on 8 vCPUs (AMD EPYC)."]}